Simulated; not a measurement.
{"formula": "Ca3Fe3SbSi2O14", "space_group": "P321", "property": "band gap and magnetic moments under pressure", "method": {"name": "r²SCAN+U (U = 2.5 eV on Fe), from cells of slightly less and more volume with the shape and atoms relaxed, at 0 K", "program": "dft", "known_error": "In our tests of r²SCAN on nine mostly stiff crystals without moments, the gap's dE/d ln V was on average 1.0 eV from the measured one and its dE/dP 7 meV per GPa, though a soft crystal's error per GPa can be many times that, and those tests say nothing of a magnet's slopes."}, "notes": ["The slopes leave out spin–orbit coupling, which can change them.", "The remaining notes are on the crystal's structure and ground state.", "In our tests on oxides, the gap in r²SCAN with a U missed measured ones by 0.5 eV on average, and was about as often too wide as too narrow.", "r²SCAN+U can choose the wrong magnetic order, or give one to a crystal that really has none."], "caution": "Some of these results are doubtful; see the notes after them.", "values": {"gap_slope_with_pressure_meV_per_GPa": null, "gap_slope_with_log_volume_eV": null, "least_direct_gap_slope_with_log_volume_eV": null, "log_moment_slope_with_log_volume": null, "hydrostatic_bulk_modulus_GPa": null}, "structure": {"cell": {"a": 8.125, "c": 5.078}, "sites": [["Ca", "3e", 0.4268, 0, 0], ["Fe", "3f", 0.7499, 0, 0.5], ["Sb", "1a", 0, 0, 0], ["Si", "2d", "1/3", "2/3", 0.4467], ["O", "2d", "1/3", "2/3", 0.762], ["O", "6g", 0.0784, 0.2227, 0.7673], ["O", "6g", 0.1548, 0.6766, 0.3099]], "relaxed_in": "r²SCAN+U (U = 2.5 eV on Fe)", "starting_structure": "a calculated one from the Materials Cloud three-dimensional crystals database, as copied in the data set Massive Atomic Diversity"}, "ground_state": {"method": "r²SCAN+U", "program": "dft", "energy_above_hull_meV_per_atom": 42, "band_gap_eV": 3.02, "band_gap_with_spin_orbit_eV": 3.01, "magnetic_order": "ferrimagnetic", "kind_of_order_is_decided_in_this_method": false}, "notes_on_the_results": {"notes": ["Under pressure the cell has a strain that costs next to nothing, so no slope is given.", "Its elastic constants didn't settle whether the structure is mechanically stable, and these results are for it with its symmetry kept.", "The remaining notes are on the crystal's structure and ground state.", "The magnetic order is undecided, since most of the net moment is that of Fe spins, alone or in chains or layers, on which the other spins' couplings largely cancel, and no order was obtained that differs only in that these alternate.", "A non-collinear magnetic order, of which none was calculated, is likely to be lower."]}, "run_times": {"this_property": ["r²SCAN+U relaxation in a fixed cell, 5 runs (23 atoms, 180 k-points, spin-polarised): from 1.7 min (6 steps) to 3.0 min (8 steps) on 16 vCPUs (AMD EPYC), summing to 12 min."]}}